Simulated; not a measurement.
{"formula": "Co5IrPt6", "space_group": "Immm", "property": "magnetocrystalline anisotropy and orbital moments", "method": {"name": "r²SCAN with spin–orbit coupling, in the projected form, by second variation, summed by tetrahedra", "program": "dft", "known_error": "On 20 ferromagnetic metals in our tests, given their measured structures and orders, it had the measured easy direction for 16 and the anisotropy constant within a factor of two for 10, but another order can reverse its sign. r²SCAN has no unique form for spins that can tilt. On 60 random magnets with small cells, in the DFT code but with smearing, older PAW data and coarser k-meshes, the spin–orbit part in its multicollinear form, which we trust less, differed from the projected form's by a median of 21%, and had the other sign for 6. In the projected form, second variation came within 10% of self-consistent runs for 56 of the 58 of those that had both."}, "notes": ["The anisotropy field is 2K/M, the magnetic hardness is √(K/μ₀M²), and the bound on the energy product is for a coercivity as large as that field.", "With so heavy an element, second variation can be a third off a self-consistent result.", "The anisotropy is for 0 K, and includes the dipolar energy. We haven't tested the orbital moments against measurements.", "An element's sites are numbered as they come in the structure.", "The remaining notes are on the crystal's structure and ground state.", "r²SCAN puts the magnetic metals Cr, Fe and Co too low in energy beside many of their compounds, so one that has been made can seem unstable, most of all where that element is among its competing phases.", "The magnetic orders were compared without spin–orbit coupling, which is strong on Ir, and can change which is lowest.", "r²SCAN can give a metal moments that are too large, or that the real one lacks, and can choose the wrong order."], "structure": {"cell": {"a": 3.822, "b": 7.585, "c": 11.335}, "sites": [["Co", "2a", 0, 0, 0], ["Co", "4i", 0, 0, 0.3353], ["Co", "4j", 0.5, 0, 0.1666], ["Ir", "2d", 0.5, 0, 0.5], ["Pt", "4h", 0, 0.2571, 0.5], ["Pt", "8l", 0, 0.2446, 0.168]], "relaxed_in": "r²SCAN", "starting_structure": "a calculated one from the Alexandria database"}, "values": {"anisotropy_constant_MJ_per_m3": 2.49, "anisotropy_energy_meV_per_magnetic_atom": 0.51, "easy_axis": "b", "hard_axis": "a", "direction_is_clear_of_the_k_point_error": true, "anisotropy_field_T": 6.6, "magnetic_hardness_parameter": 1.86, "bound_on_the_energy_product_kJ_per_m3": 180, "spin_magnetisation_T": 0.95, "orbital_moments_μB": {"spins along b": {"Co1": 0.083, "Co2": 0.1, "Co3": 0.085, "Ir": 0.138, "Pt1": 0.076, "Pt2": 0.072}, "spins along c": {"Co1": 0.075, "Co2": 0.076, "Co3": 0.062, "Ir": 0.096, "Pt1": 0.089, "Pt2": 0.069}}}, "ground_state": {"method": "r²SCAN", "program": "dft", "energy_above_hull_meV_per_atom": 30, "magnetic_order": "ferromagnetic"}, "notes_on_the_results": {"notes": ["Spin–orbit coupling is added to the collinear state by second variation. In r²SCAN the spin moments within atomic spheres are Co1 2.20, Co2 2.23, Co3 2.23, Ir 0.73, Pt1 0.38, Pt2 0.36 μB. The magnetic atoms are taken to be those of Co1, Co2 and Co3.", "The easiest direction is b. Spins along c cost 0.51 meV per magnetic atom more, and along a, the hardest, 1.37. The barrier between the first two is K = 2.49 MJ/m³, to within about 0.19 from the k-points and how they are summed.", "In meV per magnetic atom, the energy along c less that along b is made of +0.45 from spin–orbit coupling in second variation with smearing, +0.08 from removing the smearing and −0.02 from the dipolar fields between the atoms (without a sample's shape). Half the change in each element's spin–orbit energy is Co −0.05, Ir −0.14, Pt +0.51. That splits what two elements cause together equally between them, and would add up to the first part if second order were exact.", "Orbital moments are means over a site's atoms, projected on orthogonalised (Löwdin) atomic orbitals, in second variation, and positive where parallel to the atom's spin.", "The dipolar part is summed over the spin density of the run without spin–orbit coupling. It leaves out each atom's field on itself, taking an atom to be all the points that lie nearest to it.", "In its projected form, r²SCAN sees the spin density only along the direction that is being tested, so a tilt of the spins away from that direction has no exchange field.", "The finest k-mesh has 10,125 points. The directions' energies are summed on it by tetrahedra, which have no smearing but converge more slowly with the k-mesh. The density, the spin and orbital moments and the elements' shares have a Gaussian smearing of 0.1 eV. The PAW data and the cutoff, of 627 eV, are the defaults of the DFT code."]}, "run_times": {"this_property": ["r²SCAN single point (12 atoms, 375 k-points, spin-polarised): 48 s on 8 vCPUs (Intel Xeon).", "NumPy and SciPy, dipolar sum over the spin density: 5 s on 8 vCPUs (Intel Xeon).", "r²SCAN single point with force-theorem magnetic anisotropy, continued from the converged state, 2 runs (12 atoms, 375 k-points, spin-polarised): 6.3 min (3,000-point k-mesh for the non-self-consistent bands) and 15 min (10,125-point k-mesh for the non-self-consistent bands) on 8 vCPUs (Intel Xeon).", "Together these used 3.0 vCPU-hours."]}}